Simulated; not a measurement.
{"formula": "SrIr2Sn2", "space_group": "I4/mmm", "property": "electric field gradients and quadrupole couplings", "method": {"name": "r²SCAN", "program": "dft", "known_error": "These runs use's own PAW data, which differ from the ground state's."}, "notes": ["The gradients are for atoms at rest. Vzz is the tensor's principal value of largest size. A coupling is the size of eQVzz/h, for the isotope's tabulated quadrupole moment Q (Stone, IAEA, INDC(NDS)-0833, 2021).", "Spin–orbit coupling is left out, which can move the gradients at and beside Ir and Sn. In our tests it moved some heavy elements' by next to nothing, and Bi's in Bi₂Se₃ by over half."], "caution": "Some of these results are doubtful; see the notes after them.", "structure": {"cell": {"a": 4.519, "c": 10.933}, "sites": [["Sr", "2a", 0, 0, 0], ["Ir", "4e", 0, 0, 0.3871], ["Sn", "4d", 0, 0.5, 0.25]], "relaxed_in": "r²SCAN", "starting_structure": "a calculated one from the Open Quantum Materials Database"}, "values": {"sites": {"Sr": {"Vzz_1e21_V_per_m2": 7.82, "asymmetry": 0.0, "isotope": "87Sr", "quadrupole_coupling_size_MHz": 57.6, "highest_NQR_line_MHz": 9.61}, "Ir": {"Vzz_1e21_V_per_m2": -6.06, "asymmetry": 0.0, "Vzz_axis": "along c (towards a neighbouring Ir)", "isotope": "191Ir", "quadrupole_coupling_size_MHz": 120, "highest_NQR_line_MHz": 59.8}, "Sn": {"Vzz_1e21_V_per_m2": -2.84, "asymmetry": 0.0}}}, "ground_state": {"method": "r²SCAN", "program": "dft", "energy_above_hull_meV_per_atom": 62, "magnetic_order": "none"}, "notes_on_the_results": {"notes": ["At Ir, a coarser mesh of k-points changes the gradient by 9%.", "By Löwdin's projections in the DFT code, Ir's d orbitals hold 8.12 electrons, and dxy + dx²−y² − (dxz + dyz)/2 − dz² is +0.14, with z along the axis of Vzz. These counts move charge from anions to cations, so they compare only between sites with like neighbours, and to about 0.03 electron. A positive imbalance makes Vzz more positive, but uneven p orbitals, which aren't counted, often outweigh it.", "The gradient at Ir is less sure than the known error says.", "At Sr and Sn, a coarser mesh of k-points may change the gradient by up to a quarter, or by 0.04 × 10²¹ V/m² where it is small.", "The remaining notes are on the crystal's structure and ground state.", "The crystal lies 62 meV per atom above another structure of this formula, one from OQMD in space group P4/nmm."]}, "run_times": {"this_property": ["r²SCAN single point with electric field gradients (5 atoms, 3,888 k-points): 51 s on 4 vCPUs (Intel Xeon).", "r²SCAN single point with electric field gradients on a coarser k-mesh as a check (5 atoms, 1,600 k-points): 29 s on 4 vCPUs (Intel Xeon).", "r²SCAN single point (5 atoms, 864 k-points): 30 s on 4 vCPUs (Intel Xeon).", "Together these used 7.3 vCPU-minutes."]}}